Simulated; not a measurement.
{"molecule": "MoCl4(OiPr)", "what": "How tetrachloro(isopropoxo)molybdenum ionises, takes up an electron and breaks into ions, in the gas", "formula": "C3H7Cl4MoO", "ligands": {"OiPr": "isopropoxo"}, "about": "Each species is calculated as one molecule in vacuum, in its lowest form found. Molecules are chosen to fill series, and some have never been made.", "series": ["The ions of MCl4(OiPr), in the gas", "The ions of MoCl4X, in the gas", "Ions by the loss of Cl from MCl4(OiPr), in the gas", "Ions by the loss of Cl from MoCl4X, in the gas", "Ions by the loss of OiPr from MCl4(OiPr), in the gas", "Ions by the loss of X from MoCl4X, in the gas"], "method": {"program": "PySCF 2.15.1, with density fitting. Our own code converges most of its orbitals, by direct minimisation, moves the atoms, and does some of its sums in a faster order.", "structures": "Relaxed in ωB97X-D3(BJ) and def2-TZVP (def2-SVP on C and H past 12 atoms), with core potentials beyond Kr, and with diffuse s and p functions for an anion. Differences of its forces gave the harmonic vibrations. Hirshfeld's charges and spins rest on spherical, spin-restricted Hartree–Fock atoms in their ground configurations, with fractional fillings.", "search": "A neutral's shapes, conformers and spins were searched with the learned potential OrbMol-v2, and then with DFT. Each ion was relaxed in its likely spins, first in def2-SVP, from the neutral's structure, from forms that the potential proposed and, with up to 8 atoms, from stretched and bent ones. It's the lowest form that any start reached, even if its bonds changed. Other isomers weren't searched for, and may lie lower.", "energies": "Differences of single points on those structures, with all electrons and scalar relativity (X2C), in x2c-TZVPPall with diffuse s, p and d functions (on H, x2c-TZVPall with a diffuse s). Each electronic state is the lowest found in ωB97X-D3(BJ), and the other methods start from it. Open shells are unrestricted, and so is a singlet where that was found to lower it. The main method is ωB97M-V, whose VV10 term is added after convergence, and B2GP-PLYP is a double hybrid. Each species has the spin that is lowest in ωB97M-V, unless all three other functionals put another lower. PBE0, and r²SCAN more so, tend to spread a hole or an extra electron too widely, which makes such ions too stable. An anion counts only if it holds its electron, in ωB97M-V and at its own structure, since the energy of one that doesn't depends on the basis.", "shared_terms": "Every method's value includes the same spin–orbit shift, from two-component X2C with Boettger's screening, in a split-valence basis, with 30% exact and 70% non-collinear Slater exchange, whose spin part is scaled where a transition metal's spin would otherwise change. In tests that scaling itself lowered a state by up to 0.14 eV (2% of an ionisation energy), and which states had it isn't recorded. The shift can also miss much of a degenerate level's lowering, which matters most in small radicals of heavy metals. Adiabatic values and thresholds are for 0 K, with the same unscaled zero-point energies. Vertical ones have none. An affinity is positive where the anion lies below the neutral.", "neutrals_whose_search_was_refined_in_PBE0-D3(BJ)_in_dft": ["MoCl4(OiPr)", "MoCl3(OiPr)", "MoCl4", "OiPr"]}, "checks_against_measurements": ["On 24 measured vertical ionisation energies of transition metals' compounds (d⁰ and d¹⁰ halides and oxides, metallocenes and two carbonyls), ωB97M-V is off by a mean of 0.22 eV (2.3%), which passes the limit of 5% that was set beforehand, as do its trends. It had no case like this one, so this counts as unchecked.", "On 23 measured adiabatic ionisation energies of transition metals' compounds (small oxides, carbonyls, Cp compounds and three monofluorides), ωB97M-V is off by a mean of 0.22 eV (2.9%), which passes the limit of 5% that was set beforehand, as do its trends. It had no case like this one, so this counts as unchecked.", "On 36 measured adiabatic electron affinities of transition metals' compounds (mostly oxides and carbonyls, with only two halides), ωB97M-V is off by a mean of 0.20 eV (9.8%), which passes the limit of 12% that was set beforehand, as do its trends. It had no case like this one, so this counts as unchecked.", "On 14 measured vertical detachment energies (two thirds of them of metal halides' closed-shell anions), ωB97M-V is off by a mean of 0.13 eV (2.7%), but that is too few to judge. It gave no value for 1 more. Its mean signed error is -2.0%, and its largest is 0.22 eV. Its differences between related molecules are 17% off, and 5 of the 5 that are clearly not zero have the right sign. The other methods' mean errors are PBE0-D3(BJ) 11.1% on 14, r²SCAN-D4 15.0% on 14, B2GP-PLYP-D3(BJ) 5.4% on 14, CCSD(T) 1.2% on 14.", "On 16 measured thresholds of dissociative ionisation (of halomethanes, three hydrides and three carbonyls), ωB97M-V is off by a mean of 0.25 eV (2.1%), which passes the limit of 3% that was set beforehand, as do its trends. It had no case like this one, so this counts as unchecked.", "Vertical affinities and the other thresholds have no check of their own."], "check_of_the_search": "120 of these molecules, of up to 25 atoms, were drawn at random and calculated again from other starts, with twice the search. Of 63 main-group ones, 59 kept their ionisation energies and adiabatic affinity within 0.05 eV (about 0.5% of an ionisation energy), and in 1 a value changed by over 0.2 eV or only one search found the ion. Of 57 with a transition metal, 54 kept their ionisation energies and adiabatic affinity within 0.05 eV (about 0.5% of an ionisation energy), and in none a value changed by over 0.2 eV or only one search found the ion.", "check_in_a_second_code": "Psi4 1.11 repeated ωB97M-V's single points for 56 small molecules drawn at random, from its own first guess and with no search for the electronic state. Of 99 adiabatic ionisation energies and affinities, 88 agree within 0.02 eV (about 0.2% of an ionisation energy, or 1% of an affinity), and 9 differ by over 0.1 eV. In 8 of those Psi4's total energies are the higher, as they would be if it stopped in a higher state. The median difference is 0.3 meV. ", "doubts": ["Some of these results are doubtful; see the notes after them."], "ionisation": {"vertical_ionisation_energy": {"eV": {"ωB97M-V": 9.02, "PBE0-D3(BJ)": 8.67, "r²SCAN-D4": 8.28, "B2GP-PLYP-D3(BJ)": 8.31}, "agreement": "They agree on its sign, and span 0.74 eV (8% of ωB97M-V's).", "of_which_eV": {"spin–orbit": 0.0}}, "adiabatic_ionisation_energy": {"eV": {"ωB97M-V": 8.72, "PBE0-D3(BJ)": 8.4, "r²SCAN-D4": 8.1, "B2GP-PLYP-D3(BJ)": 8.07}, "agreement": "They agree on its sign, and span 0.65 eV (7% of ωB97M-V's).", "of_which_eV": {"zero-point": 0.02, "spin–orbit": 0.0}}, "the_ion's_relaxation_from_the_neutral's_structure_in_ωB97M-V_eV": -0.31, "the_orbital_that_is_emptied_in_ωB97M-V": {"percent_on": {"Mo 4d": 60, "Cl 3p": 37}, "rms_radius_Å": 1.7, "without_that_electron_it_is_a": "singlet"}}, "attachment": {"vertical_electron_affinity": {"eV": {"ωB97M-V": 3.14, "PBE0-D3(BJ)": 2.93, "r²SCAN-D4": 2.68, "B2GP-PLYP-D3(BJ)": 2.77}, "agreement": "They agree on its sign, and span 0.46 eV (15% of ωB97M-V's).", "of_which_eV": {"spin–orbit": 0.0}}, "adiabatic_electron_affinity": {"eV": {"ωB97M-V": 3.73, "PBE0-D3(BJ)": 3.48, "r²SCAN-D4": 3.3, "B2GP-PLYP-D3(BJ)": 3.36}, "agreement": "They agree on its sign, and span 0.43 eV (12% of ωB97M-V's).", "of_which_eV": {"zero-point": 0.02, "spin–orbit": 0.0}}, "anion's_vertical_detachment_energy": {"eV": {"ωB97M-V": 4.07, "PBE0-D3(BJ)": 3.79, "r²SCAN-D4": 3.47, "B2GP-PLYP-D3(BJ)": 3.6}, "agreement": "They agree on its sign, and span 0.60 eV (15% of ωB97M-V's).", "of_which_eV": {"spin–orbit": -0.01}}, "the_ion's_relaxation_from_the_neutral's_structure_in_ωB97M-V_eV": -0.57, "the_extra_electron's_orbital_in_the_relaxed_anion_in_ωB97M-V": {"percent_on": {"Mo 4d": 66, "Cl 3p": 22, "O 2p": 6, "beyond the free atoms' filled and partly filled shells": 4}, "rms_radius_Å": 1.6, "without_that_electron_it_is_a": "doublet"}}, "breaking": {"a_threshold_is": "The least energy that an electron has to bring, for two parts at rest in their lowest forms. An ion can appear later than that, since no barrier or rate of breaking is calculated, and attachment happens only at the molecule's resonances, which aren't calculated either. A negative threshold means that the step gives out energy. To break a bond into neutrals or an ion pair, an electron usually has to excite the molecule first, which can take several eV more than the energy given. Only the breaks that are listed were calculated, and another, such as one within a ligand or the loss of H2 or HX, may need less.", "breaks": [{"parts": [{"species": "MoCl3(OiPr)", "name": "trichloro(isopropoxo)molybdenum", "spins": {"MoCl3(OiPr)": "triplet", "MoCl3(OiPr)⁺": "doublet", "MoCl3(OiPr)⁻": "quartet"}, "in_ωB97M-V_eV": {"adiabatic ionisation energy": 7.98, "adiabatic electron affinity": 2.46}}, {"species": "Cl", "name": "chlorine atom", "spins": {"Cl": "doublet", "Cl⁺": "triplet", "Cl⁻": "singlet"}, "in_ωB97M-V_eV": {"adiabatic ionisation energy": 12.99, "adiabatic electron affinity": 3.59}}], "thresholds": [{"bond dissociation energy at 0 K": "MoCl4(OiPr) → MoCl3(OiPr) + Cl", "eV": {"ωB97M-V": 2.29, "PBE0-D3(BJ)": 2.41, "r²SCAN-D4": 2.63, "B2GP-PLYP-D3(BJ)": 2.59}, "agreement": "They agree on its sign, and span 0.34 eV (15% of ωB97M-V's).", "of_which_eV": {"zero-point": -0.05, "spin–orbit": -0.04}}, {"dissociative ionisation": "e⁻ + MoCl4(OiPr) → MoCl3(OiPr)⁺ + Cl + 2 e⁻", "eV": {"ωB97M-V": 10.27, "PBE0-D3(BJ)": 10.24, "r²SCAN-D4": 10.26, "B2GP-PLYP-D3(BJ)": 10.19}, "agreement": "They agree on its sign, and span 0.08 eV (1% of ωB97M-V's).", "of_which_eV": {"zero-point": -0.05, "spin–orbit": -0.04}, "dissociation_energy_of_MoCl4(OiPr)⁺_into_these_in_ωB97M-V_eV": 1.55}, {"dissociative ionisation": "e⁻ + MoCl4(OiPr) → MoCl3(OiPr) + Cl⁺ + 2 e⁻", "eV": {"ωB97M-V": 15.27, "PBE0-D3(BJ)": 15.39, "r²SCAN-D4": 15.66, "B2GP-PLYP-D3(BJ)": 15.47}, "agreement": "They agree on its sign, and span 0.39 eV (3% of ωB97M-V's).", "of_which_eV": {"zero-point": -0.05, "spin–orbit": -0.01}, "dissociation_energy_of_MoCl4(OiPr)⁺_into_these_in_ωB97M-V_eV": 6.55}, {"dissociative attachment": "e⁻ + MoCl4(OiPr) → MoCl3(OiPr)⁻ + Cl", "eV": {"ωB97M-V": -0.18, "PBE0-D3(BJ)": 0.17, "r²SCAN-D4": 0.52, "B2GP-PLYP-D3(BJ)": 0.38}, "agreement": "They disagree on its sign, and span 0.70 eV (389% of ωB97M-V's).", "of_which_eV": {"zero-point": -0.09, "spin–orbit": -0.04}, "dissociation_energy_of_MoCl4(OiPr)⁻_into_these_in_ωB97M-V_eV": 3.56}, {"dissociative attachment": "e⁻ + MoCl4(OiPr) → MoCl3(OiPr) + Cl⁻", "eV": {"ωB97M-V": -1.3, "PBE0-D3(BJ)": -1.11, "r²SCAN-D4": -0.94, "B2GP-PLYP-D3(BJ)": -0.92}, "agreement": "They agree on its sign, and span 0.38 eV (29% of ωB97M-V's).", "of_which_eV": {"zero-point": -0.05, "spin–orbit": 0.0}, "dissociation_energy_of_MoCl4(OiPr)⁻_into_these_in_ωB97M-V_eV": 2.44}, {"ion pair": "e⁻ + MoCl4(OiPr) → MoCl3(OiPr)⁺ + Cl⁻ + e⁻", "eV": {"ωB97M-V": 6.69, "PBE0-D3(BJ)": 6.72, "r²SCAN-D4": 6.69, "B2GP-PLYP-D3(BJ)": 6.68}, "agreement": "They agree on its sign, and span 0.04 eV (1% of ωB97M-V's).", "of_which_eV": {"zero-point": -0.05, "spin–orbit": 0.0}}]}, {"parts": [{"species": "MoCl4", "name": "molybdenum tetrachloride", "spins": {"MoCl4": "triplet", "MoCl4⁺": "doublet", "MoCl4⁻": "quartet"}, "in_ωB97M-V_eV": {"adiabatic ionisation energy": 8.97, "adiabatic electron affinity": 2.92}}, {"species": "OiPr", "name": "isopropoxyl radical", "spins": {"OiPr": "doublet", "OiPr⁺": "singlet", "OiPr⁻": "singlet"}, "in_ωB97M-V_eV": {"adiabatic ionisation energy, to OiPr⁺ (rearranged)": 5.56, "adiabatic electron affinity": 1.72}, "notes": ["OiPr⁺ has 1 stretched or broken C–H bond (1.89 Å) and 1 new O–H contact at a bonding distance (0.98 Å).", "In the search's def2-SVP, the lowest form with the neutral's bonds is a triplet 4.2 eV higher, which may not be a minimum."]}], "thresholds": [{"bond dissociation energy at 0 K": "MoCl4(OiPr) → MoCl4 + OiPr", "eV": {"ωB97M-V": 2.33, "PBE0-D3(BJ)": 2.33, "r²SCAN-D4": 2.47, "B2GP-PLYP-D3(BJ)": 2.73}, "agreement": "They agree on its sign, and span 0.40 eV (17% of ωB97M-V's).", "of_which_eV": {"zero-point": -0.12, "spin–orbit": 0.0}}, {"dissociative ionisation": "e⁻ + MoCl4(OiPr) → MoCl4⁺ + OiPr + 2 e⁻", "eV": {"ωB97M-V": 11.3, "PBE0-D3(BJ)": 11.13, "r²SCAN-D4": 11.08, "B2GP-PLYP-D3(BJ)": 11.34}, "agreement": "They agree on its sign, and span 0.26 eV (2% of ωB97M-V's).", "of_which_eV": {"zero-point": -0.1, "spin–orbit": 0.0}, "dissociation_energy_of_MoCl4(OiPr)⁺_into_these_in_ωB97M-V_eV": 2.58}, {"dissociative ionisation": "e⁻ + MoCl4(OiPr) → MoCl4 + OiPr⁺ (rearranged) + 2 e⁻", "eV": {"ωB97M-V": 7.89, "PBE0-D3(BJ)": 7.98, "r²SCAN-D4": 8.15, "B2GP-PLYP-D3(BJ)": 8.32}, "agreement": "They agree on its sign, and span 0.43 eV (5% of ωB97M-V's).", "of_which_eV": {"zero-point": -0.07, "spin–orbit": 0.0}, "dissociation_energy_of_MoCl4(OiPr)⁺_into_these_in_ωB97M-V_eV": -0.84}, {"dissociative attachment": "e⁻ + MoCl4(OiPr) → MoCl4⁻ + OiPr", "eV": {"ωB97M-V": -0.6, "PBE0-D3(BJ)": -0.37, "r²SCAN-D4": -0.04, "B2GP-PLYP-D3(BJ)": 0.06}, "agreement": "They disagree on its sign, and span 0.66 eV (110% of ωB97M-V's).", "of_which_eV": {"zero-point": -0.15, "spin–orbit": 0.0}, "dissociation_energy_of_MoCl4(OiPr)⁻_into_these_in_ωB97M-V_eV": 3.14}, {"dissociative attachment": "e⁻ + MoCl4(OiPr) → MoCl4 + OiPr⁻", "eV": {"ωB97M-V": 0.6, "PBE0-D3(BJ)": 0.7, "r²SCAN-D4": 0.8, "B2GP-PLYP-D3(BJ)": 0.95}, "agreement": "They agree on its sign, and span 0.35 eV (58% of ωB97M-V's).", "of_which_eV": {"zero-point": -0.17, "spin–orbit": 0.0}, "dissociation_energy_of_MoCl4(OiPr)⁻_into_these_in_ωB97M-V_eV": 4.34}, {"ion pair": "e⁻ + MoCl4(OiPr) → MoCl4⁻ + OiPr⁺ (rearranged) + e⁻", "eV": {"ωB97M-V": 4.96, "PBE0-D3(BJ)": 5.28, "r²SCAN-D4": 5.65, "B2GP-PLYP-D3(BJ)": 5.66}, "agreement": "They agree on its sign, and span 0.70 eV (14% of ωB97M-V's).", "of_which_eV": {"zero-point": -0.1, "spin–orbit": 0.0}}]}], "notes": ["In ωB97M-V the lowest dissociative ionisation here is e⁻ + MoCl4(OiPr) → MoCl4 + OiPr⁺ (rearranged) + 2 e⁻, at 7.89 eV. It's the lowest in the other methods too.", "Of the thresholds given, the lowest whose ion keeps its own bonds is e⁻ + MoCl4(OiPr) → MoCl3(OiPr)⁺ + Cl + 2 e⁻, at 10.27 eV.", "In ωB97M-V the form found of MoCl4(OiPr)⁺ lies 0.84 eV above MoCl4 and OiPr⁺ (rearranged), so it's at best metastable, and a loose complex of those would be lower.", "In ωB97M-V the lowest dissociative attachment here is e⁻ + MoCl4(OiPr) → MoCl3(OiPr) + Cl⁻, at -1.30 eV. It's the lowest in the other methods too."]}, "structures": [{"species": "MoCl4(OiPr)", "spin": "doublet", "⟨S²⟩_in_ωB97M-V": 0.76, "in_ωB97X-D3(BJ)": {"parts": [{"part": "Mo", "count": 1, "Hirshfeld_charge_e": 0.71, "Hirshfeld_spin": 0.8}, {"part": "Cl", "count": 1, "distances_Å": {"Mo–Cl": 2.296}, "Hirshfeld_charge_e": -0.23, "Hirshfeld_spin": 0.07}, {"part": "Cl", "count": 2, "distances_Å": {"Mo–Cl": 2.25}, "Hirshfeld_charge_e": -0.17, "Hirshfeld_spin": 0.04}, {"part": "Cl", "count": 1, "distances_Å": {"Mo–Cl": 2.314}, "Hirshfeld_charge_e": -0.23, "Hirshfeld_spin": 0.06}, {"part": "OiPr", "count": 1, "distances_Å": {"Mo–O": 1.754}, "Hirshfeld_charge_e": 0.08, "Hirshfeld_spin": -0.02}], "angles_degrees": {"Cl–Mo–Cl": [87, 88, 125, 170], "Cl–Mo–O": [92, 98, 116, 119]}, "zero_point_energy_eV": 2.85, "atoms_Å": "Mo 0.000 0.000 0.000; Cl -1.342 -1.840 0.288; Cl -1.818 1.103 -0.737; Cl 0.617 -0.194 2.153; Cl 1.104 2.033 -0.057; C 2.764 -1.519 -2.691; C 1.915 -0.316 -2.332; C 0.991 0.166 -3.432; O 1.099 -0.694 -1.178; H 3.367 -1.845 -1.831; H 2.132 -2.356 -3.024; H 3.446 -1.247 -3.511; H 2.532 0.514 -1.950; H 0.308 -0.638 -3.746; H 1.591 0.476 -4.301; H 0.400 1.031 -3.095"}}, {"species": "MoCl4(OiPr)⁺", "spin": "singlet", "spins_relaxed": ["singlet", "triplet"], "starts_relaxed": {"by the learned potential": 52, "by DFT": 6}, "in_ωB97X-D3(BJ)": {"parts": [{"part": "Mo", "count": 1, "Hirshfeld_charge_e": 0.83}, {"part": "Cl", "count": 2, "distances_Å": {"Mo–Cl": 2.178}, "Hirshfeld_charge_e": 0.03}, {"part": "Cl", "count": 2, "distances_Å": {"Mo–Cl": 2.233}, "Hirshfeld_charge_e": -0.04}, {"part": "OiPr", "count": 1, "distances_Å": {"Mo–O": 1.758}, "Hirshfeld_charge_e": 0.22}], "angles_degrees": {"Cl–Mo–Cl": [85, 91, 92, 116, 121, 123], "Cl–Mo–O": [84, 93, 95, 169]}, "zero_point_energy_eV": 2.867, "atoms_Å": "Mo 0.000 0.000 0.000; Cl 2.123 -0.457 0.169; Cl -1.470 -0.775 1.492; Cl -0.594 1.168 -1.749; Cl -0.416 -1.907 -1.089; C 0.950 2.623 2.921; C -0.315 2.297 2.152; C -1.041 3.483 1.545; O 0.060 1.407 1.052; H 1.445 1.710 3.285; H 0.677 3.234 3.794; H 1.652 3.200 2.300; H -1.000 1.669 2.749; H -1.923 3.163 0.971; H -0.370 4.066 0.896; H -1.384 4.134 2.362"}}, {"species": "MoCl4(OiPr)⁻", "spin": "triplet", "⟨S²⟩_in_ωB97M-V": 2.01, "spins_relaxed": ["singlet", "triplet"], "electronic_energies_of_other_low_spins_over_this_one_eV": {"singlet": {"ωB97M-V": 0.34, "PBE0-D3(BJ)": 0.35, "r²SCAN-D4": 0.38, "B2GP-PLYP-D3(BJ)": 0.37, "note": "This is a mixture of spins (⟨S²⟩ is 0.97 in ωB97M-V), so the pure singlet's gap may differ much. It's probably about twice as large."}}, "starts_relaxed": {"by the learned potential": 52, "by DFT": 4}, "in_ωB97X-D3(BJ)": {"parts": [{"part": "Mo", "count": 1, "Hirshfeld_charge_e": 0.57, "Hirshfeld_spin": 1.64}, {"part": "Cl", "count": 1, "distances_Å": {"Mo–Cl": 2.385}, "Hirshfeld_charge_e": -0.4, "Hirshfeld_spin": 0.1}, {"part": "Cl", "count": 2, "distances_Å": {"Mo–Cl": 2.294}, "Hirshfeld_charge_e": -0.28, "Hirshfeld_spin": 0.05}, {"part": "Cl", "count": 1, "distances_Å": {"Mo–Cl": 2.415}, "Hirshfeld_charge_e": -0.37, "Hirshfeld_spin": 0.1}, {"part": "OiPr", "count": 1, "distances_Å": {"Mo–O": 1.845}, "Hirshfeld_charge_e": -0.24, "Hirshfeld_spin": 0.06}], "angles_degrees": {"Cl–Mo–Cl": [88, 89, 91, 126, 178], "Cl–Mo–O": [90, 91, 117, 118]}, "zero_point_energy_eV": 2.828, "atoms_Å": "Mo 0.000 0.000 0.000; Cl -1.214 -1.984 0.527; Cl -1.932 1.029 -0.686; Cl 0.872 0.056 2.124; Cl 1.193 2.046 -0.473; C 2.752 -1.728 -2.609; C 1.927 -0.497 -2.252; C 1.214 0.110 -3.453; O 0.954 -0.910 -1.290; H 3.224 -2.148 -1.707; H 2.109 -2.504 -3.055; H 3.543 -1.465 -3.330; H 2.572 0.268 -1.791; H 0.529 -0.629 -3.901; H 1.944 0.426 -4.216; H 0.634 0.990 -3.138"}}], "notes_on_the_results": {"doubts": ["ωB97M-V lies 0.34 eV outside the other functionals' range for e⁻ + MoCl4(OiPr) → MoCl3(OiPr)⁻ + Cl (and over 0.3 eV for the adiabatic ionisation energy, the vertical ionisation energy and 1 more threshold), so the main value is unsure. In smaller compounds of transition metals where it did so, CCSD(T) usually lay towards the others."]}, "run_times": ["ωB97X-D3(BJ) relaxations of a neutral species, with its vibrations, and its single points in four functionals and with spin–orbit coupling, and its ions at that structure, its Hartree–Fock orbitals and its dipole in small fields, in PySCF, 3 runs (5 to 16 atoms): 1,168 to 3,200 s each on 8 vCPUs (AMD EPYC, Intel Xeon).", "search over the ions' shapes, conformers and spins, with the learned potential OrbMol-v2, 4 runs (5 to 16 atoms): 22 to 187 s each on 4 vCPUs (AMD EPYC).", "ωB97X-D3(BJ) relaxations of a cation, with its vibrations, and its single points in four functionals and with spin–orbit coupling, in PySCF, 3 runs (5 to 16 atoms): 556 to 3,871 s each on 8 vCPUs (AMD EPYC).", "ωB97X-D3(BJ) relaxations of an anion, with its vibrations, and its single points in four functionals and with spin–orbit coupling, in PySCF, 3 runs (5 to 16 atoms): 1,162 to 3,824 s each on 8 vCPUs (AMD EPYC, Intel Xeon).", "ωB97X-D3(BJ) relaxations of a neutral species, with its vibrations, and its single points in four functionals and with spin–orbit coupling, and its ions at that structure, its Hartree–Fock orbitals and its dipole in small fields, in PySCF, 2 runs (1 to 11 atoms): 20 to 657 s each on 4 vCPUs (AMD EPYC).", "ωB97X-D3(BJ) relaxations of a cation, with its vibrations, and its single points in four functionals and with spin–orbit coupling, in PySCF, 2 runs (1 to 11 atoms): 14 to 291 s each on 4 vCPUs (AMD EPYC).", "ωB97X-D3(BJ) relaxations of an anion, with its vibrations, and its single points in four functionals and with spin–orbit coupling, in PySCF, 2 runs (1 to 11 atoms): 13 to 451 s each on 4 vCPUs (AMD EPYC)."]}